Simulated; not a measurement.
{"formula": "Li2ZnSiSe4", "space_group": "Pc", "property": "relaxed structure and formation energy", "method": {"name": "r²SCAN", "program": "dft", "known_error": "On compounds other than oxides and halides in our tests, it missed measured formation enthalpies by 0.06 eV per atom and volumes by 1.6% on average. Its competing phases and elements may have used any of our builds. Put on one zero, their energies agreed within 0.13 meV per atom in nine of ten, but about one magnetic run in fifty ended in another state."}, "notes": ["The hull is built from a list of measured and predicted phases of these elements, in the same method. Most of those were relaxed by a learned potential and then loosely by DFT, which in a few left the potential's cell as it was.", "A label such as Li1 counts that element's sites, in the structure's order.", "The formation energy is relative to bcc Li, hcp Zn, diamond Si and trigonal Se.", "The gap in r²SCAN is typically 20 to 30% too narrow, by our tests."], "structure": {"cell": {"a": 6.529, "b": 6.807, "c": 10.469, "beta": 128.3}, "sites": [["Li", "2a", 0, 0.1537, 0], ["Li", "2a", 0.2503, 0.326, 0.7577], ["Zn", "2a", 0.7403, 0.3181, 0.2487], ["Si", "2a", 0.4948, 0.1793, 0.5019], ["Se", "2a", 0.1425, 0.1924, 0.4992], ["Se", "2a", 0.3846, 0.3209, 0.27], ["Se", "2a", 0.6137, 0.1377, 0.0071], ["Se", "2a", 0.8354, 0.3356, 0.7304]], "relaxed_in": "r²SCAN", "before_relaxation": {"source": "a guess, made by putting other elements into a known structure and scaling its cell", "space_group": "Pc", "cell": {"a": 6.328, "b": 6.626, "c": 10.166, "beta": 128.44}, "sites": [["Li", "2a", 0, 0.16, 0], ["Li", "2a", 0.266, 0.311, 0.776], ["Zn", "2a", 0.7228, 0.3202, 0.2475], ["Si", "2a", 0.4756, 0.1773, 0.5006], ["Se", "2a", 0.1092, 0.1867, 0.4943], ["Se", "2a", 0.362, 0.3198, 0.2607], ["Se", "2a", 0.6029, 0.1478, 0.0073], ["Se", "2a", 0.8274, 0.3415, 0.7369]]}}, "values": {"formation_energy_eV_per_atom": -0.99, "energy_above_hull_meV_per_atom": 0, "cohesive_energy_eV_per_atom": 3.42, "band_gap_eV": 3.24, "gap_is_direct": false, "least_direct_gap_eV": 3.25, "density_g_per_cm3": 3.85, "volume_Å3_per_atom": 22.82, "magnetic_order": "none", "dimensions_of_bonding": 3, "is_polar": true, "nearest_neighbours_Å": {"Si–Se": 2.28, "Zn–Se": 2.44, "Li–Se": 2.51}, "neighbours": {"Li1": "4 Se at 2.53 to 2.63 Å [LiSe₄ tetrahedron, angles 107 to 116°]", "Li2": "4 Se (1 at 2.51, 2 at 2.53 and 1 at 2.54 Å) [LiSe₄ tetrahedron, angles 105 to 113°]", "Zn": "4 Se (1 at 2.44, 1 at 2.45 and 2 at 2.47 Å) [ZnSe₄ tetrahedron, angles 105 to 113°]", "Si": "4 Se at 2.28 Å [SiSe₄ tetrahedron]", "Se1, Se2, Se3 and Se4": "1 Si at 2.28 Å, 1 Zn at 2.44 to 2.47 Å and 2 Li at 2.51 to 2.63 Å"}, "shortest_distances_of_other_pairs_Å": {"Li–Zn": 3.82, "Li–Li": 3.89, "Li–Si": 3.92, "Zn–Si": 3.95}, "lowest_mixture_of_other_formulas": [{"formula": "Li4SiSe4", "space_group": "P4_2/nmc", "share_of_atoms": 0.562, "formation_energy_eV_per_atom": -1.18, "structure_is_from": "our own calculations"}, {"formula": "ZnSe", "space_group": "F-43m", "share_of_atoms": 0.25, "formation_energy_eV_per_atom": -0.851, "structure_is_from": "the Materials Project"}, {"formula": "SiSe2", "space_group": "P2_1/c", "share_of_atoms": 0.188, "formation_energy_eV_per_atom": -0.526, "structure_is_by_analogy": true}], "energy_above_that_mixture_meV_per_atom": -15}, "notes_on_the_results": {"notes": ["DFT reaches this structure both by itself and after a learned potential has taken the relaxation's first steps. No distortion of lower symmetry was looked for, except any that an order of spins or orbitals brings, so the crystal may be unstable against one.", "Through its 4 Se, each Li shares corners with 4 Li (Li–Se–Li 100 to 107°), 4 Zn and 4 Si. Through its 4 Se, Zn shares corners with 8 Li and 4 Si. Through its 4 Se, Si shares corners with 8 Li and 4 Zn.", "The SiSe₂ in the mixture lies 9 meV per atom below a measured form, which is in space group Ibam (COD 2107125).", "Another structure of this formula, one built by analogy with a form of Li₂ZnSiS₄, in space group Pna2_1, is level with the crystal, and has nearly the same volume.", "No moments survive from a start with parallel spins.", "The band gap is indirect, from the zone-boundary point k = (0, 0.5, 0) to a point near k = (0.39, 0, −0.39). The least direct gap lies at the zone-boundary point k = (0, 0.5, 0). Here k is in the reciprocal axes of the conventional cell."]}, "run_times": {"relaxation_and_ground_state": ["The learned potential PET-MAD, first guess at the structure, which DFT may not use (16 atoms): 10 s on 4 vCPUs (Intel Xeon).", "r²SCAN single point, 2 runs (16 atoms, 36 k-points, spin-polarised): 14 to 16 s each on 4 vCPUs (AMD EPYC).", "r²SCAN single point (16 atoms, 120 k-points): 16 s on 16 vCPUs (Intel Xeon).", "r²SCAN relaxation, 2 runs (16 atoms): 6 s (36 k-points, 4 steps) and 11 s (24 k-points, 5 steps) on 16 vCPUs.", "r²SCAN single point with band energies, 2 runs (16 atoms, 36 k-points): 12 s (bands at 85 k-points) and 21 s (bands at 46 k-points) on 16 vCPUs.", "Together these used 20 vCPU-minutes."]}}